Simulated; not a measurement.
{"formula": "S", "space_group": "Fddd", "property": "effective masses", "method": {"name": "r²SCAN+rVV10 without spin–orbit coupling or phonons, as the bare bands' conductivity masses, averaged over each edge's carriers at 300 K", "program": "The DFT code and BoltzTraP2 26.3.1", "known_error": "In our tests against HSE06 with spin–orbit coupling, r²SCAN's mean masses were 8% off for the electrons of 12 semiconductors and 13% off for the holes of nine, which were mostly too light."}, "notes": ["A carrier's mass is the harmonic mean over directions.", "The distance to the next band is the least at one k-point, among the states within 0.1 eV of the edge.", "Coordinates of k are in the reciprocal axes of the conventional cell.", "The remaining notes are on the crystal's structure and ground state.", "A crystal with this formula and space group has been made, but this one began from another, predicted structure, and needn't have the same arrangement of atoms.", "The gap in r²SCAN+rVV10 is typically 20 to 30% too narrow, by our tests."], "structure": {"origin_choice": 2, "cell": {"a": 4.848, "b": 11.63, "c": 18.46}, "sites": [["S", "16f", 0.125, 0.2749, 0.125], ["S", "16g", 0.125, 0.125, 0.3113]], "relaxed_in": "r²SCAN+rVV10", "starting_structure": "a calculated one from the Alexandria database"}, "values": {"electron_mass_mₑ": 1.0, "electron_masses_by_direction_mₑ": {"along a": 0.62, "along c": 1.1, "along b": 2.1}, "electron_density_of_states_mass_mₑ": 1.6, "effective_density_of_conduction_states_at_300_K_per_cm3": 5.2e+19, "conduction_bottom_at": "near k = (0, 0.3, 0)", "distance_to_the_next_conduction_band_eV": 0.25, "hole_mass_mₑ": 1.0, "hole_masses_by_direction_mₑ": {"along a": 0.73, "along c": 1.2, "along b": 1.5}, "hole_density_of_states_mass_mₑ": 1.0, "effective_density_of_valence_states_at_300_K_per_cm3": 2.6e+19, "valence_top_at": "Γ", "distance_to_the_next_valence_band_eV": 0.44}, "ground_state": {"method": "r²SCAN+rVV10", "program": "dft", "energy_above_hull_meV_per_atom": 86, "magnetic_order": "none"}, "notes_on_the_results": {"notes": ["The remaining notes are on the crystal's structure and ground state.", "Another structure of this formula, a measured one (COD 9011362) in space group Fddd too, made of separate S₈ molecules, lies 86 meV per atom below the crystal."]}, "run_times": {"this_property": ["r²SCAN+rVV10 single point with band energies, 3 runs (8 atoms, 48 k-points): from 6 s (bands at 4 k-points) to 10 s (bands at 48 k-points) on 4 vCPUs (Intel Xeon), summing to 22 s.", "r²SCAN+rVV10 single point with band energies, 4 runs (8 atoms, 48 k-points): from 8 s to 11 s (both of those: bands at 320 k-points) on 16 vCPUs (Intel Xeon), summing to 37 s.", "BoltzTraP2, band interpolation and Boltzmann transport (8 atoms, 4 bands, 431 irreducible k-points): 11 s on 4 vCPUs (AMD EPYC).", "Together these used 12 vCPU-minutes."]}}